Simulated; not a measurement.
{"material": "amorphous Ti₅₇Y₄₃", "family": "amorphous metals", "design": {"base": "Ti", "second": "Y", "second_percent": 43, "third": null, "third_percent": 0, "fourth": null, "fourth_percent": 0}, "nominal_atomic_percent": {"Ti": 57.0, "Y": 43.0}, "method": "One cell of this glass, which learned potentials quenched from the melt and DFT then relaxed. One cell's values scatter about the glass's. So fast a quench leaves more disorder than a real glass has, and the composition may really crystallise or unmix. VASP then calculated the cells in r²SCAN at one k-point, without spin. A cell counts as relaxed if no force is over 0.15 eV/Å. For the moduli, our DFT code relaxed the atoms of this cell further, to a tolerance of 0.01 eV/Å, in r²SCAN at one k-point, at VASP's volume and with spin treated as in VASP. Atoms moved by up to 0.66 Å, so the moduli are of a slightly different structure from the other values'. Our DFT code then relaxed the atoms again under each of six strains, at ±1%. A cell gives no moduli if an atom then moves by over 0.15 Å. One k-point is coarse for a metal, so a finer mesh could move the moduli either way. The moduli are Voigt's averages, an upper bound. Neighbours are counted within the mean of their solid-angle shells, and their means are over the atoms. The mean bond length averages each kind of bond's median. The formation energy is from the elements' crystals and molecules, whose runs had their own cutoff and k-meshes, with no correction.", "check_against_measurements": {"summary": "Against measurements on amorphous metals, this method's mean error, and its root-mean-square error in a change, were: density 3% high and 9% (31 cases); Young's modulus 9% low and 17% (58 cases, and 2 with no value). Over amorphous materials of all sorts, they were 1% high and 2% for 50 bond lengths, and 1% high and 13% for 53 coordination numbers. No formation energy or thermal conductivity was compared. Magnetisations were compared almost only for alloys rich in Fe, Co and Ni. The spins start parallel, so a dilute alloy can keep a moment here and really be no ferromagnet, as Co₄₅Y₅₅ did, with 0.12 T. Moduli for which DFT relaxed the atoms under strain, as here, weren't compared with measurements. In those that were, a learned potential proposed how the atoms shift, which relaxes them less fully, and so gives stiffer values. So this record's method is probably further below measured moduli, on average, than that comparison shows.", "properties": {"density": {"bar": "missed, with an error in a change of 9%, against a bar of 5.5% and 80% for predicting no change", "least_change_taken_as_resolved": "10%"}, "Young's modulus": {"bar": "unchecked", "least_change_taken_as_resolved": "22%"}}}, "atoms_in_the_cell": {"Ti": 56, "Y": 42}, "density_g_per_cm3": 4.516, "youngs_modulus_gpa": 46.668, "mean_coordination": 11.857, "mean_bond_length_angstrom": 3.204, "formation_energy_ev_per_atom": 0.205, "bulk_modulus_gpa": 54.754, "shear_modulus_gpa": 17.183, "failures": [], "structure_from_the_learned_potential": {"cubic_cell_side_angstrom": 13.342, "positions_angstrom": {"Ti": [[3.882, 6.257, 3.907], [5.801, 4.976, 9.685], [10.147, 7.23, 5.915], [6.15, 2.179, 5.604], [3.383, 3.719, 2.819], [9.951, 3.877, 7.359], [10.674, 1.601, 8.941], [12.981, 9.683, 9.351], [5.678, 2.932, 1.15], [1.204, 12.043, 10.193], [8.599, 3.713, 2.076], [10.895, 3.94, 4.392], [2.559, 5.661, 6.351], [6.197, 9.559, 4.253], [1.487, 3.049, 7.45], [11.903, 6.509, 3.908], [3.098, 4.734, 10.42], [5.242, 3.45, 11.842], [12.251, 5.309, 6.557], [13.331, 0.815, 8.471], [8.134, 1.42, 7.737], [9.003, 2.196, 5.228], [3.597, 6.772, 8.844], [7.863, 3.542, 12.45], [6.01, 7.175, 8.099], [8.423, 0.899, 10.55], [8.745, 9.814, 6.022], [3.119, 3.708, 13.317], [1.051, 12.169, 13.186], [9.402, 5.653, 0.2], [8.584, 6.109, 7.914], [7.047, 3.913, 7.364], [6.688, 1.073, 12.626], [8.463, 5.047, 5.158], [8.734, 8.505, 3.783], [10.966, 9.379, 7.626], [11.765, 2.117, 6.41], [0.992, 5.516, 8.717], [4.26, 8.045, 5.976], [5.248, 5.361, 6.043], [9.332, 6.129, 2.767], [7.098, 7.477, 5.774], [12.483, 3.424, 8.682], [8.28, 3.506, 9.584], [4.61, 5.492, 1.587], [6.881, 5.442, 0.512], [2.613, 11.792, 1.74], [11.313, 9.439, 4.864], [6.144, 4.181, 3.58], [8.304, 8.727, 8.431], [13.144, 10.296, 11.723], [5.973, 2.125, 9.351], [4.038, 3.835, 7.994], [6.04, 9.774, 7.089], [6.541, 6.863, 3.145], [3.47, 3.141, 5.528]], "Y": [[3.385, 10.486, 12.248], [5.739, 11.663, 1.505], [1.328, 8.105, 4.025], [4.161, 0.798, 3.403], [7.564, 0.984, 2.662], [5.193, 12.657, 10.293], [9.153, 11.335, 2.953], [0.883, 9.335, 0.954], [9.83, 1.419, 0.062], [10.973, 8.602, 1.753], [6.023, 9.221, 10.426], [10.126, 9.266, 11.144], [3.674, 0.604, 13.231], [11.453, 6.67, 9.22], [2.619, 1.731, 10.221], [12.8, 1.009, 11.605], [13.241, 11.513, 3.314], [3.83, 0.428, 7.268], [1.515, 7.653, 10.959], [7.929, 11.733, 8.681], [1.095, 0.903, 5.122], [11.363, 11.739, 0.333], [0.978, 1.636, 1.599], [4.164, 8.671, 1.895], [1.606, 6.012, 1.271], [8.13, 6.489, 10.997], [4.52, 6.732, 12.088], [0.434, 8.009, 6.982], [6.798, 12.549, 5.464], [10.684, 3.953, 11.23], [8.014, 11.693, 12.356], [7.643, 8.523, 0.69], [0.154, 11.373, 6.845], [0.669, 4.217, 4.295], [11.139, 12.068, 9.855], [11.793, 4.243, 1.414], [12.069, 6.976, 12.573], [0.515, 4.18, 11.687], [3.073, 9.973, 8.518], [3.275, 10.922, 4.798], [10.404, 12.616, 6.254], [11.183, 0.996, 3.25]]}}, "structure_relaxed_by_dft": {"cubic_cell_side_angstrom": 13.311, "positions_angstrom": {"Ti": [[4.025, 6.336, 4.016], [5.75, 5.069, 9.845], [10.079, 7.149, 5.659], [6.136, 2.063, 5.793], [3.516, 3.714, 3.021], [9.949, 3.92, 7.576], [10.673, 1.588, 8.955], [12.786, 9.704, 9.247], [5.653, 3.024, 1.173], [1.193, 11.85, 10.124], [8.559, 3.822, 2.034], [10.893, 3.986, 4.269], [2.645, 5.67, 6.371], [5.91, 9.263, 4.087], [1.612, 3.22, 7.566], [12.063, 6.523, 3.818], [3.096, 4.583, 10.333], [5.12, 3.434, 11.853], [12.128, 5.309, 6.529], [13.232, 0.588, 8.365], [8.104, 1.439, 7.808], [8.901, 2.078, 5.252], [3.652, 6.715, 8.831], [7.823, 3.615, 12.531], [6.077, 7.178, 8.062], [8.505, 0.785, 10.49], [8.752, 9.645, 6.077], [3.069, 3.754, 0.227], [1.091, 12.225, 13.13], [9.417, 5.884, 0.27], [8.624, 6.236, 7.803], [7.084, 3.95, 7.472], [6.706, 1.163, 12.506], [8.538, 4.842, 5.281], [8.526, 8.671, 3.667], [10.961, 9.226, 7.444], [11.61, 2.1, 6.389], [0.916, 5.535, 8.759], [4.213, 8.049, 6.045], [5.321, 5.31, 6.079], [9.411, 6.123, 3.001], [7.136, 7.309, 5.61], [12.561, 3.314, 8.617], [8.223, 3.37, 9.79], [4.589, 5.532, 1.706], [6.808, 5.474, 0.348], [2.688, 11.728, 1.759], [11.159, 9.544, 4.645], [6.27, 4.053, 3.74], [8.333, 8.816, 8.531], [12.998, 10.34, 11.716], [5.951, 2.016, 9.539], [4.226, 3.853, 8.064], [5.976, 9.754, 6.854], [6.681, 6.701, 2.979], [3.543, 3.141, 5.676]], "Y": [[3.373, 10.41, 12.253], [5.748, 11.682, 1.45], [1.419, 8.259, 4.033], [4.148, 0.832, 3.415], [7.516, 1.139, 2.602], [4.987, 12.553, 10.379], [9.13, 11.418, 2.737], [0.836, 9.338, 0.898], [9.847, 1.452, 0.065], [10.893, 8.598, 1.625], [5.898, 9.064, 10.39], [10.079, 9.217, 11.2], [3.725, 0.735, 13.2], [11.403, 6.654, 9.179], [2.521, 1.569, 10.079], [12.75, 0.88, 11.476], [13.274, 11.586, 3.21], [4.028, 0.303, 7.329], [1.471, 7.87, 10.746], [7.578, 11.807, 8.48], [1.168, 0.931, 5.328], [11.266, 11.752, 0.261], [0.951, 1.617, 1.711], [4.072, 8.68, 1.807], [1.583, 6.055, 1.416], [8.172, 6.465, 10.905], [4.236, 6.616, 12.14], [0.471, 7.929, 6.955], [6.923, 12.374, 5.175], [10.699, 3.986, 11.246], [7.895, 11.651, 12.149], [7.477, 8.53, 0.529], [0.153, 11.22, 6.676], [0.715, 4.204, 4.391], [10.916, 11.99, 9.731], [11.784, 4.326, 1.397], [12.182, 7.024, 12.451], [0.595, 4.121, 11.708], [3.137, 9.982, 8.41], [3.426, 10.992, 4.852], [10.365, 12.518, 6.241], [11.136, 0.95, 3.328]]}}, "run_times": ["tight r²SCAN relaxation in our DFT code, 6 runs (98 to 102 atoms): 72 to 569 s each on 16 vCPUs (AMD EPYC, Intel Xeon).", "r²SCAN relaxations in our DFT code at a strain of each sign, 17 runs (98 to 102 atoms): 85 to 229 s each on 16 vCPUs (AMD EPYC, Intel Xeon)."]}